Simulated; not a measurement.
{"formula": "CaMgGe2O6", "space_group": "C2/c", "property": "point defect", "of": {"defect": "Al on Ge's site"}, "method": {"name": "HSE06 supercell at one k-point, with the atoms held where r²SCAN left them after a search in PBEsol, and corrected for its size", "program": "VASP 6.6.1, with our DFT code for the band gap and the permittivities, and pydefect 0.10.1 for the correction", "known_error": "Only two deep acceptors' levels were checked, which were 0.06 and 0.13 eV deeper than measured."}, "notes": ["Charges from +3 to −1 were calculated, in a supercell of 80 atoms whose images lie 10.1 Å apart. There, at one mean-value k-point, away from Γ, VASP relaxed 15 defect structures with PBEsol, and then, with r²SCAN, the best at each charge that the defect held. A relaxation stops, often at its first step in the second functional, once it is predicted to gain under 4 meV more in the first or 8 meV in the second, and that gain is counted. One that runs out of steps may have up to 50 meV left. The size correction (after Kumagai and Oba) uses a static permittivity of 8.4 to 9.5 by axis.", "This Al has no valence electron left to give once the defect's charge is −1, so at +1 the further holes are on the host's atoms, some of which may have formed a new bond. Only the nearest neighbours are listed, so longer bonds may be left out.", "The remaining notes are on the crystal's structure and ground state.", "The gap in r²SCAN is typically 20 to 30% too narrow, by our tests."], "caution": "Some of these results are doubtful; see the notes after them.", "structure": {"cell": {"a": 10.124, "b": 8.95, "c": 5.432, "beta": 105.28}, "sites": [["Ca", "4e", 0, 0.1949, 0.25], ["Mg", "4e", 0, 0.5886, 0.25], ["Ge", "8f", 0.2156, 0.0991, 0.7727], ["O", "8f", 0.1081, 0.4089, 0.1333], ["O", "8f", 0.1355, 0.2633, 0.6591], ["O", "8f", 0.1411, 0.0286, 0.0144]], "relaxed_in": "r²SCAN", "starting_structure": "a calculated one from the Materials Cloud three-dimensional crystals database, as copied in the data set Massive Atomic Diversity"}, "values": {"host_band_gap_eV": 5.17, "stable_charges": [2, 1, 0, -1], "transition_levels": [{"charges": "+2/+1", "above_valence_band_eV": 0.5, "below_conduction_band_eV": 4.67}, {"charges": "+1/0", "above_valence_band_eV": 0.92, "below_conduction_band_eV": 4.25}, {"charges": "0/-1", "above_valence_band_eV": 1.34, "below_conduction_band_eV": 3.83}]}, "ground_state": {"method": "r²SCAN", "program": "our DFT code", "energy_above_hull_meV_per_atom": 0, "magnetic_order": "none"}, "notes_on_the_results": {"notes": ["VASP then ran HSE06 on four of the defect's structures and on the perfect cell, with the atoms held. Those are the states that were stable in r²SCAN or might become so, and the hybrid hasn't tested any other charge. The valence-band top is the perfect cell's highest level, moved by r²SCAN's step from its k-point to the true top, and the gap of 5.2 eV is HSE06's by our DFT code.", "As the Fermi level rises through the gap, the defect's charge goes from +2 to +1, then 0, then −1. (+2/+1) lies 0.50 eV above the valence-band top and 4.67 eV below the conduction-band bottom. (+1/0) lies 0.92 eV above the valence-band top and 4.25 eV below the conduction-band bottom. (0/−1) lies 1.34 eV above the valence-band top and 3.83 eV below the conduction-band bottom.", "Counting from the valence-band top, the study from r²SCAN's energies, in the same gap, has (+2/0) at 0.65 eV; (0/−1) at 1.41 eV.", "At a charge of −1, it has 4 O at 1.72 to 1.80 Å, where Ge had 4 O at 1.71 to 1.81 Å. At a charge of 0, with one unpaired electron and 81% of the atoms' spin on one O, it has 4 O at 1.71 to 1.79 Å, where Ge had 4 O at 1.71 to 1.81 Å. At a charge of +1, it has 5 O at 1.74 to 1.95 Å, where Ge had 4 O at 1.71 to 1.81 Å, and lies 0.9 Å off the site, and one O atom has moved 1.6 Å off its site. At a charge of +2, with one unpaired electron and 79% of the atoms' spin on two O, it has 5 O at 1.73 to 2.03 Å, where Ge had 4 O at 1.71 to 1.81 Å, and lies 1.1 Å off the site, and one O atom has moved 1.7 Å off its site.", "At a charge of +2, HSE06 leaves a force of 1.4 eV/Å, net of any in the perfect cell, on an atom, so that state might gain up to some tenths of an eV by relaxing.", "In the study in r²SCAN, the last hole at a charge of +2 and +1 is bound hardly more deeply, if at all, than one that traps itself in the perfect crystal, which gains 0.79 eV with its self-interaction avoided. So it may belong or pass to the host, and those charges may not be stable. HSE06 often makes so wide a gap too narrow, by a few tenths of an eV or, in the widest, by over 2 eV, so levels may lie further from one edge or both than is given, and one just inside the true gap may be missed."]}, "run_times": {"this_property": ["Our DFT code, r²SCAN single point (20 atoms, 48 k-points): 13 s on 4 vCPUs (AMD EPYC).", "Our DFT code, HSE06 single point with band energies (20 atoms, 30 k-points, bands at 1 k-point): 58 s on 16 vCPUs (AMD EPYC).", "Our DFT code, r²SCAN single point with band energies (20 atoms, 90 k-points, bands at 4 k-points): 18 s on 4 vCPUs (AMD EPYC).", "Our DFT code, r²SCAN DFPT Γ-point phonons, permittivity and Born charges with their ground state (20 atoms, 48 k-points, further k-points of its own for the field's response): 53 s on 16 vCPUs (Intel Xeon).", "pydefect, finite-size charge corrections, 19 runs: 1 to 3 s each on 4 vCPUs (AMD EPYC), summing to 38 s.", "Its runs, timed or not, include those on the perfect crystal, and the semilocal search for the defect's structures."]}}